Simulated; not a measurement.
{"formula": "FeGe3", "space_group": "P-1", "property": "magnetic ground state among collinear orders", "method": {"name": "r²SCAN", "program": "dft", "known_error": "On metals of V to Ni other than oxides and halides in our tests, it told rightly whether a magnet has a net moment or is an antiferromagnet in 82 of 96, made strong magnets' net moments 14% too large on average, and gave moments to 13 of 22 that have no magnetic order. Its competing phases and elements may have used one too. Put on one zero, their energies agreed within 0.13 meV per atom in nine of ten, but about one magnetic run in fifty ended in another state."}, "notes": ["The moments are spins alone, and a site's is that within a sphere whose radius is about 0.4 of its atom's shortest bond.", "r²SCAN puts the magnetic metals Cr, Fe and Co too low in energy beside many of their compounds, so one that has been made can seem unstable, most of all where that element is among its competing phases.", "r²SCAN can give a metal moments that are too large, or that the real one lacks, and can choose the wrong order."], "caution": "Some of these results are doubtful; see the notes after them.", "values": {"magnetic_order": "antiferromagnetic", "kind_of_order_is_decided_in_this_method": true, "net_moment_μB_per_formula_unit": 0.0, "site_moments_μB": {"Fe": [1.19, -1.19]}, "list_of_orders": [{"order": "the ground state's order (spins opposed in none of the Fe–Fe pairs at 2.72 Å, all at 3.99 Å and all at 4.14 Å)", "energy_meV_per_magnetic_atom": -3.0}, {"order": "spins opposed in none of the Fe–Fe pairs at 2.72 Å, none at 3.99 Å and all at 4.14 Å (0.7 μB on Fe)", "energy_meV_per_magnetic_atom": -2.3}, {"order": "no moments", "energy_meV_per_magnetic_atom": 0}]}, "structure": {"cell": {"a": 4.669, "b": 4.696, "c": 6.341, "alpha": 83.57, "beta": 69.07, "gamma": 77.72}, "sites": [["Fe", "2i", 0.0258, 0.1053, 0.1797], ["Ge", "2i", 0.1462, 0.3629, 0.7851], ["Ge", "2i", 0.2779, 0.8314, 0.4294], ["Ge", "2i", 0.4645, 0.7647, 0.9118]], "relaxed_in": "r²SCAN", "starting_structure": "a calculated one from the Alexandria database"}, "ground_state": {"method": "r²SCAN", "program": "dft", "energy_above_hull_meV_per_atom": 277}, "notes_on_the_results": {"notes": ["By their coarse meshes of k-points, the list's energies can be several meV off.", "Spins are parallel out to 2.69 Å, and opposed in all of the Fe–Fe pairs at 4.01 Å and in all at 4.14 Å. The spins form alternating (1 −1 1) layers, 2.8 Å apart.", "This is the lowest state found from 22 collinear starts. The list's distances and energies, per Fe, are from rougher runs with fewer k-points, on the structure relaxed from parallel spins. With the two compared states relaxed and with the full k-points, this state lies 32 meV per Fe below parallel spins.", "This order ends lower than in the list, after a relaxation that strains the crystal by up to 1.5%."]}}